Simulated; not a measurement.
{"formula": "C16H13N3", "space_group": "P-1", "property": "Bader charges", "method": {"name": "r²SCAN+rVV10, with Bader's analysis of the density", "program": "our DFT code", "known_error": "In our tests on over 100 crystals, our DFT code's and VASP's mean charges of an element differed by 0.01 e in the median, and by about 0.3 e at most, in perchlorates, where our DFT code's match a calculation with all the electrons."}, "notes": ["Sites are numbered by element in the order of the structure's list, and are given only where an element's atoms differ by 0.05 e or more.", "A Bader charge is not an oxidation state: in a salt it's usually smaller, and in an alloy it also counts how the atoms share the space.", "Our own script averages the atoms' charges, and gives any maximum of the density on a bond between two like atoms of a non-metal or metalloid to those atoms.", "The remaining notes are on the crystal's structure and ground state.", "In a crystal of molecules, the gap in r²SCAN+rVV10 was typically 35 to 45% narrower than by G₀W₀ in our tests."], "structure": {"cell": {"a": 7.391, "b": 8.18, "c": 10.537, "alpha": 91.5, "beta": 72.72, "gamma": 73.56}, "sites": [["C", "2i", 0.0226, 0.0814, 0.2192], ["C", "2i", 0.0347, 0.9397, 0.3076], ["C", "2i", 0.1138, 0.7577, 0.728], ["C", "2i", 0.1, 0.7597, 0.2329], ["C", "2i", 0.1404, 0.6174, 0.8031], ["C", "2i", 0.1583, 0.0384, 0.0879], ["C", "2i", 0.2389, 0.7255, 0.5931], ["C", "2i", 0.2256, 0.3277, 0.4347], ["C", "2i", 0.2859, 0.8716, 0.0374], ["C", "2i", 0.2925, 0.7234, 0.116], ["C", "2i", 0.3328, 0.0496, 0.8767], ["C", "2i", 0.3806, 0.2023, 0.322], ["C", "2i", 0.3968, 0.8769, 0.904], ["C", "2i", 0.41, 0.0977, 0.7507], ["C", "2i", 0.4496, 0.0295, 0.3456], ["C", "2i", 0.4577, 0.2487, 0.197], ["H", "2i", -0.0177, 0.7442, 0.1957], ["H", "2i", 0.1093, 0.0369, 0.6153], ["H", "2i", 0.0932, 0.2859, 0.4716], ["H", "2i", 0.1188, 0.6668, 0.3039], ["H", "2i", 0.1412, 0.9475, 0.3594], ["H", "2i", 0.1276, 0.2733, 0.9959], ["H", "2i", 0.1811, 0.4551, 0.4043], ["H", "2i", 0.2817, 0.3389, 0.5187], ["H", "2i", 0.3153, 0.6077, 0.0511], ["H", "2i", 0.3647, 0.2288, 0.7291], ["H", "2i", 0.388, -0.0051, 0.4442], ["H", "2i", 0.4206, 0.6987, 0.1532], ["H", "2i", 0.4083, 0.3808, 0.1772], ["N", "2i", 0.1628, 0.5033, 0.866], ["N", "2i", 0.1904, 0.145, 0.9887], ["N", "2i", 0.338, 0.6974, 0.4817]], "relaxed_in": "r²SCAN+rVV10", "starting_structure": "a measured one from the Crystallography Open Database"}, "values": {"mean_charges_e": {"C": 0.18, "H": 0.07, "N": -1.3}, "charges_of_unlike_sites_e": {"C1": 0.05, "C2": 0.02, "C3": 0.22, "C4": 0.04, "C5": 0.93, "C6": 0.42, "C7": 0.93, "C8": -0.01, "C9": 0.0, "C10": 0.03, "C11": 0.43, "C12": 0.0, "C13": -0.01, "C14": -0.01, "C15": -0.05, "C16": -0.03, "H1": 0.02, "H2": 0.03, "H3": 0.01, "H4": 0.02, "H5": 0.06, "H6": 0.49, "H7": 0.02, "H8": 0.04, "H9": 0.03, "H10": 0.09, "H11": 0.05, "H12": 0.04, "H13": 0.05, "N1": -1.29, "N2": -1.34, "N3": -1.26}, "mean_basin_volumes_Å3": {"C": 9.4, "H": 6.1, "N": 19.1}}, "ground_state": {"method": "r²SCAN+rVV10", "program": "our DFT code", "energy_above_hull_meV_per_atom": 202, "magnetic_order": "none"}, "notes_on_the_results": {"notes": ["The remaining notes are on the crystal's structure and ground state.", "Its volume ends 8% smaller than in the measured structure from which it began. The calculation leaves out thermal and zero-point expansion."]}, "run_times": {"this_property": ["Our DFT code, r²SCAN+rVV10 single point with Bader charges (64 atoms, 75 k-points): 32 s on 16 vCPUs (AMD EPYC)."]}}